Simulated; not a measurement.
{"material": "amorphous SiO₂/largely crystalline HfO₂ with an oxide layer of 75% C and 25% La", "family": "dipole layers between amorphous silica and largely crystalline hafnia", "design": {"dopant": "La", "codopant": "C", "share": 75}, "added_cations_1e14_per_cm2": {"C": 5.44, "La": 1.81}, "method": "Learned potentials made this structure. NEP89 quenched the two films, and PET-MAD relaxed them, and then, with every mass set to 25 u, melted the middle of the stack at 5000 K, held it at 3200 K for 4.5 ps, cooled it to 1400 K in 9 ps and then to 100 K, and relaxed it. r²SCAN at 500 eV (PAW, Γ point, dipole correction) then relaxed it for up to 12 steps, towards 0.12 eV/Å. Atoms tagged 0 stayed where the potentials put them, and those tagged 2 moved as one body. The undoped stacks' and crystalline oxides' values were calculated beforehand in the DFT code, with the same PAW files. A threshold shift is the vacuum step of a blank, which is the same stack with a layer of HfO₂, less this stack's. In trials with C alone, no chain of bonds joined the silica to the hafnia in 12 of 16 cells. The shift of such a cell is that of two separate faces with the oxide between them, and not of a bonded gate stack. About half of the carbon was free CO₂.", "check_against_measurements": "This method missed its check: for six elements, differences between mean shifts were 0.32 V off, where 0.25 was allowed and predicting no change gives 0.44. That supports a large change's direction, and not its size. The other quantities are unchecked.", "limits": "There is no silicon channel, gate metal or fixed charge, and the layer was put at the interface by hand. The potentials have no explicit long-range electrostatics. PET-MAD's energies favour large dipoles more than r²SCAN's do, so it probably exaggerates differences between layers. The slab's free faces can set its gap. The melt's height is fixed by an assumed volume for each oxide, which the added thickness mostly repeats.", "note": "This is one small glass. Its step scatters from glass to glass by 0.6 to 1.2 V, depending on the layer, so only the mean of many is a prediction. A state's shares are as the DFT code divides it among the atoms, and another division would give other shares.", "zero_of_the_shifts": "The blank only adds HfO₂ to HfO₂, which should shift nothing, yet its vacuum step lies 0.26 ± 0.05 V from that of the stack with no layer, for an unknown cause. So the zero of these shifts is unsure by about that much, and those from the blank were mostly more negative than the measured ones.", "r2SCAN": {"vacuum_step_hafnia_less_silica_eV": -0.872, "slab_gap_eV": 3.849, "highest_filled_state_shares": {"O": 0.94, "Si": 0.0, "Hf": 0.06, "La": 0.0, "C": 0.0}, "lowest_empty_state_shares": {"O": 0.4, "Si": 0.0, "Hf": 0.6, "La": 0.0, "C": 0.0}, "threshold_shift_V": 0.138, "largest_force_left_eV_per_angstrom": 0.104, "dopants": {"C": {"effective_coordination_number": 2.46, "oxygen_bond_angstrom": 1.223, "share_of_its_oxygens_on_Si": 0.0, "share_of_its_oxygens_on_Hf": 0.53}, "La": {"effective_coordination_number": 5.0, "oxygen_bond_angstrom": 2.4, "share_of_its_oxygens_on_Si": 0.33, "share_of_its_oxygens_on_Hf": 0.44}}, "Si_O_Si_bridges": 47, "oxygens_on_one_Si": 2, "O_O_bonds": 0}, "structure_from_the_learned_potentials": {"cell_angstrom": [10.5, 10.5, 30.0], "elements": "O O Si O O O O O O O Si O O O Si Si O O Si Si O O Si Si O O Si O Si Si O Si Si Si Si Si O Si Si O Si O Si O O O O O Si O O O O O O Si O O O O O O O Si O O Si O O O O O O Hf Hf Hf O O O Hf O O O O O Hf O O O Hf Hf Hf O O O Hf O O O O O Hf O O O O O O O Hf O O O O Hf O Hf O O Hf Hf O O O Hf O O O O O Hf O Hf Hf Hf Hf O Hf O O O Hf O Hf O La O O O O C O O C O C C O O O O C C O La O O", "tags": "10100010110100101111011010000011100011111111101011110000100000100001011122112221211122111112122221211212212122121111121221112222222111121112222111111111111111111111111", "positions_angstrom": [[8.498, 8.797, 9.943], [10.096, 2.97, 6.012], [1.171, 9.722, 11.147], [10.276, 7.886, 8.135], [8.275, 9.634, 7.491], [0.673, 5.413, 7.253], [8.413, 4.693, 10.355], [6.567, 9.819, 5.346], [1.112, 6.333, 9.722], [1.0, 0.691, 11.795], [7.968, 6.648, 6.36], [5.977, 6.16, 12.899], [10.433, 0.871, 7.556], [6.603, 4.826, 8.353], [6.411, 7.277, 11.801], [10.237, 1.318, 6.001], [6.0, 4.223, 11.121], [9.524, 2.037, 12.854], [8.241, 1.452, 11.884], [2.379, 5.583, 10.384], [8.426, 7.992, 5.505], [3.308, 2.634, 11.097], [5.795, 4.5, 12.745], [3.906, 7.888, 7.911], [3.55, 6.642, 10.707], [9.047, 0.356, 5.377], [1.273, 0.52, 8.387], [5.052, 3.951, 6.531], [8.095, 9.594, 5.879], [8.754, 8.41, 8.443], [8.455, 2.059, 10.382], [3.858, 8.224, 10.829], [3.084, 2.827, 9.502], [2.573, 0.771, 5.847], [4.541, 2.48, 6.982], [5.128, 10.182, 6.012], [2.612, 9.051, 11.483], [0.502, 2.188, 12.165], [8.872, 8.897, 11.49], [7.902, 7.823, 12.235], [6.864, 5.048, 9.97], [5.218, 8.375, 11.714], [2.908, 3.594, 12.353], [2.804, 4.421, 9.329], [2.138, 4.934, 11.842], [2.347, 10.496, 7.283], [6.963, 1.775, 12.728], [4.578, 6.407, 7.762], [9.324, 3.399, 9.982], [0.187, 3.185, 10.882], [6.573, 6.602, 10.338], [8.487, 10.364, 11.952], [7.896, 7.128, 7.93], [5.435, 1.147, 6.694], [3.135, 2.264, 6.186], [9.962, 4.317, 6.974], [2.561, 5.359, 18.388], [4.354, 2.448, 8.588], [2.32, 7.533, 7.672], [6.473, 6.124, 6.003], [8.878, 5.3, 6.25], [1.109, 0.936, 5.166], [4.093, 8.679, 9.308], [0.96, 6.769, 8.147], [9.624, 3.639, 8.421], [4.681, 8.892, 6.897], [5.628, 5.337, 7.154], [1.847, 1.886, 9.05], [3.78, 10.468, 5.088], [10.483, 8.727, 11.689], [1.674, 2.82, 13.111], [1.015, 9.93, 9.545], [5.727, 5.69, 22.902], [6.982, 2.188, 24.483], [1.068, 2.376, 20.918], [6.579, 5.27, 20.985], [8.45, 5.692, 23.088], [5.728, 2.189, 22.901], [5.69, 0.439, 24.858], [6.798, 7.194, 18.605], [5.688, 7.445, 24.857], [4.447, 0.617, 13.199], [1.359, 3.954, 17.149], [5.136, 0.515, 10.987], [0.435, 3.941, 24.85], [9.566, 7.44, 23.376], [6.833, 4.097, 13.903], [0.3, 5.152, 18.641], [8.494, 0.411, 18.877], [5.531, 2.059, 20.811], [9.945, 3.071, 17.352], [6.984, 9.187, 24.483], [5.413, 5.78, 19.497], [3.202, 2.191, 23.097], [5.73, 9.186, 22.9], [9.564, 3.94, 23.375], [0.436, 0.44, 24.85], [1.592, 6.762, 20.59], [8.452, 9.19, 23.089], [2.435, 6.505, 14.713], [0.119, 9.404, 19.204], [4.314, 7.443, 23.388], [9.694, 7.698, 21.226], [8.131, 7.439, 24.906], [2.876, 3.941, 24.91], [8.22, 5.829, 19.956], [5.688, 3.943, 24.858], [10.404, 2.35, 19.27], [8.129, 3.94, 24.902], [1.727, 9.189, 24.483], [2.114, 4.018, 20.717], [0.434, 7.44, 24.85], [3.238, 0.179, 17.085], [7.25, 8.407, 14.803], [10.277, 5.796, 20.623], [4.656, 4.026, 21.261], [4.9, 9.009, 20.46], [0.478, 5.684, 22.894], [9.998, 1.28, 16.643], [1.728, 5.688, 24.482], [6.983, 5.69, 24.483], [3.022, 8.963, 19.823], [7.029, 0.686, 20.797], [7.924, 2.918, 18.323], [9.565, 0.441, 23.377], [3.2, 9.193, 23.097], [2.876, 0.441, 24.912], [3.2, 5.692, 23.096], [0.475, 2.188, 22.895], [8.131, 0.439, 24.905], [4.316, 0.441, 23.388], [4.471, 0.43, 21.237], [8.467, 9.329, 20.36], [1.342, 9.149, 20.709], [9.556, 9.924, 17.524], [4.316, 3.943, 23.386], [7.175, 3.374, 20.917], [8.56, 1.974, 20.26], [1.324, 9.434, 16.697], [0.477, 9.186, 22.895], [8.448, 2.19, 23.089], [1.729, 2.19, 24.482], [2.874, 7.441, 24.91], [3.293, 5.634, 20.374], [5.436, 8.609, 18.603], [7.931, 5.976, 15.045], [6.992, 6.272, 16.897], [6.388, 2.713, 16.702], [4.28, 7.246, 21.331], [4.272, 3.987, 13.124], [2.296, 10.054, 16.905], [5.784, 2.398, 18.787], [1.796, 0.591, 20.928], [6.675, 2.68, 17.909], [9.826, 3.835, 21.278], [8.057, 9.016, 15.518], [1.452, 4.842, 18.073], [8.398, 8.431, 18.5], [6.887, 8.131, 20.671], [9.199, 8.474, 15.903], [9.01, 3.889, 15.83], [4.822, 0.582, 12.101], [1.318, 6.291, 14.531], [7.871, 10.22, 15.994], [7.757, 2.075, 14.882], [9.586, 0.507, 21.293], [0.188, 6.077, 14.347]]}, "structure_after_r2SCAN": {"cell_angstrom": [10.5, 10.5, 30.0], "elements": "O O Si O O O O O O O Si O O O Si Si O O Si Si O O Si Si O O Si O Si Si O Si Si Si Si Si O Si Si O Si O Si O O O O O Si O O O O O O Si O O O O O O O Si O O Si O O O O O O Hf Hf Hf O O O Hf O O O O O Hf O O O Hf Hf Hf O O O Hf O O O O O Hf O O O O O O O Hf O O O O Hf O Hf O O Hf Hf O O O Hf O O O O O Hf O Hf Hf Hf Hf O Hf O O O Hf O Hf O La O O O O C O O C O C C O O O O C C O La O O", "tags": "10100010110100101111011010000011100011111111101011110000100000100001011122112221211122111112122221211212212122121111121221112222222111121112222111111111111111111111111", "positions_angstrom": [[8.496, 8.817, 9.935], [10.096, 2.97, 6.012], [1.123, 9.753, 11.159], [10.276, 7.886, 8.135], [8.275, 9.634, 7.491], [0.673, 5.413, 7.253], [8.396, 4.738, 10.341], [6.567, 9.819, 5.346], [1.091, 6.342, 9.717], [0.954, 0.719, 11.805], [7.968, 6.648, 6.36], [5.843, 6.252, 12.841], [10.433, 0.871, 7.556], [6.603, 4.826, 8.353], [6.359, 7.352, 11.764], [10.237, 1.318, 6.001], [5.952, 4.284, 11.101], [9.471, 2.079, 12.882], [8.186, 1.509, 11.935], [2.359, 5.598, 10.372], [8.426, 7.992, 5.505], [3.25, 2.663, 11.09], [5.682, 4.593, 12.704], [3.906, 7.888, 7.911], [3.518, 6.669, 10.706], [9.047, 0.356, 5.377], [1.273, 0.52, 8.387], [5.052, 3.951, 6.531], [8.095, 9.594, 5.879], [8.754, 8.41, 8.443], [8.388, 2.115, 10.419], [3.806, 8.259, 10.821], [3.072, 2.843, 9.49], [2.573, 0.771, 5.847], [4.541, 2.48, 6.982], [5.128, 10.182, 6.012], [2.565, 9.08, 11.48], [0.436, 2.209, 12.179], [8.822, 8.951, 11.494], [7.836, 7.884, 12.228], [6.847, 5.093, 9.965], [5.175, 8.452, 11.668], [2.822, 3.621, 12.34], [2.81, 4.444, 9.315], [2.056, 4.95, 11.808], [2.347, 10.496, 7.283], [6.899, 1.839, 12.761], [4.578, 6.407, 7.762], [9.285, 3.419, 9.986], [0.145, 3.191, 10.878], [6.55, 6.651, 10.313], [8.422, 10.419, 11.93], [7.896, 7.128, 7.93], [5.435, 1.147, 6.694], [3.135, 2.264, 6.186], [9.962, 4.317, 6.974], [1.841, 5.725, 18.56], [4.354, 2.448, 8.588], [2.32, 7.533, 7.672], [6.473, 6.124, 6.003], [8.878, 5.3, 6.25], [1.109, 0.936, 5.166], [4.051, 8.702, 9.297], [0.96, 6.769, 8.147], [9.624, 3.639, 8.421], [4.681, 8.892, 6.897], [5.628, 5.337, 7.154], [1.842, 1.901, 9.026], [3.78, 10.468, 5.088], [10.432, 8.771, 11.711], [1.612, 2.846, 13.116], [0.992, 9.948, 9.552], [4.876, 6.022, 23.006], [6.13, 2.52, 24.587], [0.289, 2.737, 21.077], [5.856, 5.646, 21.1], [7.599, 6.024, 23.192], [4.876, 2.521, 23.005], [4.838, 0.772, 24.962], [6.019, 7.532, 18.674], [4.837, 7.777, 24.961], [4.306, 0.799, 13.174], [0.727, 4.209, 17.376], [5.086, 0.582, 10.998], [-0.416, 4.273, 24.953], [8.715, 7.773, 23.48], [6.659, 4.222, 13.909], [-0.419, 5.472, 18.753], [7.753, 0.714, 18.996], [4.712, 2.43, 20.886], [9.282, 3.379, 17.556], [6.132, 9.519, 24.587], [4.672, 6.14, 19.635], [2.351, 2.523, 23.201], [4.879, 9.518, 23.004], [8.713, 4.273, 23.479], [-0.416, 0.772, 24.954], [0.823, 7.168, 20.743], [7.6, 9.522, 23.193], [1.786, 6.802, 14.394], [-0.645, 9.697, 19.386], [3.463, 7.775, 23.491], [8.882, 7.982, 21.351], [7.28, 7.771, 25.01], [2.025, 4.273, 25.013], [7.477, 6.137, 20.067], [4.837, 4.275, 24.962], [9.658, 2.625, 19.444], [7.278, 4.273, 25.006], [0.875, 9.522, 24.587], [1.167, 4.505, 20.891], [-0.417, 7.772, 24.954], [2.557, 0.796, 17.491], [6.897, 8.636, 14.704], [9.567, 6.097, 20.762], [3.773, 4.354, 21.347], [4.148, 9.382, 20.569], [-0.374, 6.017, 22.997], [9.27, 1.603, 16.782], [0.877, 6.02, 24.586], [6.132, 6.023, 24.587], [2.268, 9.364, 19.919], [6.194, 1.053, 20.85], [7.239, 3.25, 18.464], [8.714, 0.774, 23.481], [2.348, 9.525, 23.201], [2.024, 0.773, 25.016], [2.349, 6.024, 23.2], [-0.377, 2.521, 22.999], [7.28, 0.771, 25.008], [3.464, 0.774, 23.492], [3.662, 0.801, 21.341], [7.712, 9.614, 20.48], [0.613, 9.475, 20.864], [8.853, 10.226, 17.697], [3.465, 4.275, 23.49], [6.352, 3.724, 21.056], [7.756, 2.306, 20.399], [0.723, 9.96, 16.994], [-0.375, 9.518, 22.999], [7.596, 2.522, 23.193], [0.877, 2.522, 24.585], [2.023, 7.773, 25.014], [2.527, 6.006, 20.531], [4.688, 8.972, 18.713], [7.388, 6.211, 15.216], [6.256, 6.635, 16.956], [5.854, 2.81, 16.762], [3.477, 7.624, 21.436], [4.176, 4.064, 13.088], [1.654, 10.621, 17.271], [5.079, 2.754, 18.837], [0.978, 0.938, 21.106], [6.023, 2.934, 17.987], [8.986, 4.128, 21.385], [7.594, 9.229, 15.545], [0.758, 5.155, 18.239], [7.639, 8.746, 18.615], [6.108, 8.432, 20.786], [8.665, 8.684, 16.076], [8.441, 4.205, 16.01], [4.729, 0.705, 12.096], [0.66, 6.585, 14.264], [7.322, 10.42, 16.011], [7.401, 2.246, 14.987], [8.74, 0.814, 21.417], [-0.481, 6.367, 14.136]]}, "run_times": ["melt and quench of 2 cells with the learned potential PET-MAD, 64 runs (167 atoms): 2,798 to 6,594 s each on 4 vCPUs (AMD EPYC, Intel Xeon).", "r²SCAN relaxation, 121 runs (167 atoms): 194 to 1,022 s each on 16 vCPUs (AMD EPYC, Intel Xeon).", "HSE06 single point, 4 runs (167 atoms): 457 to 934 s each on 16 vCPUs (AMD EPYC, Intel Xeon)."]}